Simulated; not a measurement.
{"formula": "K3Cu2FeCl9", "space_group": "P-3m1", "property": "relaxed structure and formation energy", "method": {"name": "r²SCAN+U (U = 2.5 eV on Fe)", "program": "dft", "known_error": "On oxides and halides with a U in our tests, it missed measured formation enthalpies by 0.03 eV per atom and volumes by 1% on average. Its competing phases and elements may have used any of our builds. Put on one zero, their energies agreed within 0.13 meV per atom in nine of ten, but about one magnetic run in fifty ended in another state."}, "notes": ["A learned potential took the relaxation's first steps, and DFT finished it. No distortion of lower symmetry was looked for, except any that an order of spins or orbitals brings, so the crystal may be unstable against one.", "The hull is built from a list of measured and predicted phases of these elements, in the same method. Most of those were relaxed by a learned potential and then loosely by DFT, which in a few left the potential's cell as it was.", "The energies of the metals with a U, and of O₂, F₂ and Cl₂, each have a shift that is fitted to measured formation enthalpies.", "The states at the Fermi level are averaged over about 0.1 eV.", "A label such as K1 counts that element's sites, in the structure's order.", "The formation energy is relative to bcc K, fcc Cu, Fe's fitted energy and Cl₂'s fitted energy.", "Our list of phases has no other structure of this formula, so none was compared.", "r²SCAN binds monovalent Cu in halides too weakly against divalent Cu and the metal, by 0.3 to 0.5 eV for each Cu atom in our tests against measurement. So it makes the real CuCl, CuBr and CuI unstable, and halides with less Cu too stable.", "r²SCAN+U can choose the wrong magnetic order, or give one to a crystal that really has none."], "caution": "Some of these results are doubtful; see the notes after them.", "values": {"formation_energy_eV_per_atom": -1.42, "energy_above_hull_meV_per_atom": 35, "band_gap_eV": 0.0, "states_at_fermi_level_per_eV_per_atom": 0.13, "unenhanced_sommerfeld_coefficient_mJ_per_K2_per_mol_of_atoms": 0.32, "density_g_per_cm3": 2.97, "volume_Å3_per_atom": 23.05, "magnetic_order": "ferromagnetic", "kind_of_order_is_decided_in_this_method": true, "net_moment_μB_per_formula_unit": 4.0, "dimensions_of_bonding": 3, "is_polar": false, "nearest_neighbours_Å": {"Cu–Cl": 2.37, "Fe–Cl": 2.4, "K–Cl": 3.37}, "neighbours": {"K1": "12 Cl (6 at 3.44 and 6 at 3.45 Å) [KCl₁₂ cuboctahedron]", "K2": "12 Cl (3 at 3.37, 6 at 3.44 and 3 at 3.51 Å) [KCl₁₂ cuboctahedron]", "Cu": "6 Cl (3 at 2.37 and 3 at 2.52 Å) [CuCl₆ octahedron]", "Fe": "6 Cl at 2.40 Å [FeCl₆ octahedron]", "Cl1": "2 Cu at 2.37 Å (180° apart) and 4 K (2 at 3.37 and 2 at 3.44 Å)", "Cl2": "1 Fe at 2.40 Å, 1 Cu at 2.52 Å (Fe–Cl–Cu 178°) and 4 K (2 at 3.44, 1 at 3.45 and 1 at 3.51 Å)"}, "lowest_mixture_of_other_formulas": [{"formula": "KCuCl3", "space_group": "P2_1/c", "share_of_atoms": 0.667, "formation_energy_eV_per_atom": -1.354, "structure_is_from": "the Materials Project"}, {"formula": "KFeCl3", "space_group": "Pnma", "share_of_atoms": 0.333, "formation_energy_eV_per_atom": -1.655, "structure_is_from": "the Materials Project"}], "energy_above_that_mixture_meV_per_atom": 35}, "structure": {"cell": {"a": 6.878, "c": 8.438}, "sites": [["K", "1a", 0, 0, 0], ["K", "2d", "1/3", "2/3", 0.3229], ["Cu", "2d", "1/3", "2/3", 0.8459], ["Fe", "1b", 0, 0, 0.5], ["Cl", "3e", 0.5, 0, 0], ["Cl", "6i", 0.1651, 0.8349, 0.664]], "relaxed_in": "r²SCAN+U (U = 2.5 eV on Fe)", "before_relaxation": {"source": "a calculated one from the Alexandria database", "space_group": "P-3m1", "cell": {"a": 6.93, "c": 8.49}, "sites": [["K", "1a", 0, 0, 0], ["K", "2d", "1/3", "2/3", 0.324], ["Cu", "2d", "1/3", "2/3", 0.8426], ["Fe", "1b", 0, 0, 0.5], ["Cl", "3e", 0.5, 0, 0], ["Cl", "6i", 0.1645, 0.8355, 0.6633]]}}, "notes_on_the_results": {"notes": ["Through its 6 Cl, Cu shares corners with 3 Cu (Cu–Cl–Cu 180°) and 3 Fe. Through its 6 Cl, Fe shares corners with 6 Cu. That count leaves out K.", "The Fe ions lie on a symmetry axis and, by a rough count from the net moment, may have their d level partly filled, and no run started from a Jahn–Teller distortion that alternates from ion to ion. So r²SCAN+U could have missed a gap that needs such a distortion, or an order of the orbitals or charges.", "Occupations of the d shells' natural orbitals, out of 1 for each spin, with U = 2.5 eV on Fe: Fe, majority 1.00 × 3, 0.99 × 2 and minority 0.38 × 2, 0.07 × 3.", "The electrons with a U may settle in several states, and this is the lowest that a search found in this cell.", "It has no gap, as the valence and conduction bands overlap, by at least 0.56 eV.", "The crystal comes out as a metal with its U, which suits insulators: a U favours moments, and an order of charges or orbitals that would open a gap can be missed."]}, "run_times": {"relaxation_and_ground_state": ["The learned potential PET-OMat, first guess at the structure, which DFT may not use (15 atoms): 6 s on 4 vCPUs (AMD EPYC).", "r²SCAN+U single point, 16 runs (15 atoms): from 10 s (18 k-points, spin-polarised, light settings) to 29 s (36 k-points, spin-polarised) on 4 vCPUs (Intel Xeon), summing to 5.2 min.", "r²SCAN+U single point, 17 runs (spin-polarised): from 13 s (30 atoms, 50 k-points, light settings) to 99 s (30 atoms, 24 k-points) on 16 vCPUs (Intel Xeon), summing to 11 min.", "r²SCAN+U search for the lowest filling of the orbitals, 3 runs (9 k-points, spin-polarised, light settings): from 10 s (15 atoms) to 2.2 min (30 atoms) on 4 vCPUs (Intel Xeon), summing to 2.8 min.", "r²SCAN+U relaxation, 3 runs (spin-polarised): from 25 s (15 atoms, 144 k-points, 5 steps) to 2.1 min (30 atoms, 60 k-points, 7 steps) on 16 vCPUs (Intel Xeon), summing to 4.4 min.", "r²SCAN+U single point with band energies, 4 runs (15 atoms, 288 k-points, spin-polarised): from 20 s (bands at 11 k-points) to 54 s (bands at 104 k-points) on 16 vCPUs (Intel Xeon), summing to 1.9 min.", "Together these used 5.1 vCPU-hours."]}}